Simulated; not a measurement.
{"material": "amorphous SiO₂/largely crystalline HfO₂ with an oxide layer of 75% Nb and 25% Ge", "family": "dipole layers between amorphous silica and largely crystalline hafnia", "design": {"dopant": "Ge", "codopant": "Nb", "share": 75}, "added_cations_1e14_per_cm2": {"Ge": 1.81, "Nb": 5.44}, "method": "Learned potentials made this structure. NEP89 quenched the two films, and PET-MAD relaxed them, and then, with every mass set to 25 u, melted the middle of the stack at 5000 K, held it at 3200 K for 4.5 ps, cooled it to 1400 K in 9 ps and then to 100 K, and relaxed it. r²SCAN at 500 eV (PAW, Γ point, dipole correction) then relaxed it for up to 12 steps, towards 0.12 eV/Å. Atoms tagged 0 stayed where the potentials put them, and those tagged 2 moved as one body. The undoped stacks' and crystalline oxides' values were calculated beforehand in the DFT code, with the same PAW files. A threshold shift is the vacuum step of a blank, which is the same stack with a layer of HfO₂, less this stack's.", "check_against_measurements": "This method missed its check: for six elements, differences between mean shifts were 0.32 V off, where 0.25 was allowed and predicting no change gives 0.44. That supports a large change's direction, and not its size. The other quantities are unchecked. No measured shift was compared for Ge. No measured shift was compared for Nb.", "limits": "There is no silicon channel, gate metal or fixed charge, and the layer was put at the interface by hand. The potentials have no explicit long-range electrostatics. PET-MAD's energies favour large dipoles more than r²SCAN's do, so it probably exaggerates differences between layers. The slab's free faces can set its gap. The melt's height is fixed by an assumed volume for each oxide, which the added thickness mostly repeats.", "note": "This is one small glass. Its step scatters from glass to glass by 0.6 to 1.2 V, depending on the layer, so only the mean of many is a prediction. A state's shares are as the DFT code divides it among the atoms, and another division would give other shares.", "zero_of_the_shifts": "The blank only adds HfO₂ to HfO₂, which should shift nothing, yet its vacuum step lies 0.26 ± 0.05 V from that of the stack with no layer, for an unknown cause. So the zero of these shifts is unsure by about that much, and those from the blank were mostly more negative than the measured ones. This layer's mean shift is negative from the blank and positive from the stack with no layer, so the calculation doesn't show which way it moves a threshold.", "threshold_shift_of_all_cells_V": {"mean": -0.16, "standard_error": 0.061, "cells": 126, "mean_from_the_stack_with_no_layer": 0.1}, "r2SCAN": {"vacuum_step_hafnia_less_silica_eV": -1.212, "slab_gap_eV": 3.527, "highest_filled_state_shares": {"O": 0.96, "Si": 0.0, "Hf": 0.04, "Nb": 0.0, "Ge": 0.0}, "lowest_empty_state_shares": {"O": 0.33, "Si": 0.0, "Hf": 0.12, "Nb": 0.54, "Ge": 0.0}, "threshold_shift_V": -0.432, "largest_force_left_eV_per_angstrom": 0.273, "dopants": {"Ge": {"effective_coordination_number": 3.92, "oxygen_bond_angstrom": 1.75, "share_of_its_oxygens_on_Si": 0.38, "share_of_its_oxygens_on_Hf": 0.75}, "Nb": {"effective_coordination_number": 4.51, "oxygen_bond_angstrom": 1.906, "share_of_its_oxygens_on_Si": 0.22, "share_of_its_oxygens_on_Hf": 0.74}}, "Si_O_Si_bridges": 42, "oxygens_on_one_Si": 12, "O_O_bonds": 0}, "structure_from_the_learned_potentials": {"cell_angstrom": [10.5, 10.5, 29.0], "elements": "O Si Si O O Si Si O O Si O O Si O O O O O Si O O O O O O O O O Si O O Si O O O Si Si O O O Si O O O Si O O Si O O Si Si Si O Si O O O O Si O O Si Si Si O Si Si O O O O O O Hf O Hf Hf O O O O Hf Hf O Hf O O O O O O Hf Hf O O Hf Hf O O Hf O O Hf Hf O O O O Hf Hf O O Hf O O Hf O O O O O Hf O O Hf O Hf O Hf O O O O Hf O O O Hf O O O O Hf O O O O O O O O O O O O Nb O O O Nb Nb O Nb O Nb O Ge O Ge Nb", "tags": "011101000001011010001111010101010000000011110111101000111001010111011001112211222121221112221211221122122221111211211122121212111222221211221121111111111111111111111111111", "positions_angstrom": [[0.079, 10.281, 7.408], [9.062, 2.362, 10.608], [8.997, 6.306, 12.079], [3.377, 4.17, 14.034], [1.404, 2.57, 7.204], [7.063, 3.691, 8.751], [5.028, 10.358, 6.772], [2.867, 2.865, 5.094], [10.083, 4.404, 7.428], [9.795, 4.608, 5.816], [2.537, 8.238, 8.176], [1.01, 3.87, 9.61], [1.362, 2.436, 5.583], [9.922, 5.447, 11.092], [4.551, 9.378, 10.984], [9.0, 10.304, 5.249], [8.241, 7.408, 11.126], [5.268, 10.115, 8.351], [1.043, 3.939, 8.004], [8.203, 4.44, 5.465], [8.891, 9.101, 9.031], [5.973, 3.082, 9.824], [9.981, 3.032, 17.419], [0.835, 8.846, 9.981], [4.459, 1.349, 6.469], [1.275, 0.425, 11.464], [0.972, 0.906, 5.192], [5.881, 5.632, 11.114], [0.024, 10.211, 5.771], [5.781, 7.712, 9.321], [4.045, 9.175, 6.239], [4.858, 9.096, 12.59], [6.815, 3.069, 7.248], [0.403, 8.743, 5.249], [2.076, 5.134, 7.609], [9.358, 0.05, 8.46], [3.682, 5.298, 7.831], [0.218, 3.483, 5.056], [10.279, 6.094, 5.366], [7.656, 1.917, 5.129], [5.708, 6.139, 9.578], [6.479, 9.88, 16.336], [7.95, 5.303, 12.757], [3.792, 3.458, 11.38], [0.621, 7.326, 5.989], [4.206, 5.511, 9.329], [2.091, 2.375, 13.003], [5.591, 9.282, 9.736], [9.466, 9.598, 11.581], [2.228, 7.192, 5.779], [0.59, 9.46, 11.455], [4.264, 2.882, 5.94], [7.805, 0.562, 5.994], [8.265, 0.832, 7.539], [0.763, 1.586, 12.464], [8.51, 3.377, 9.446], [6.79, 5.312, 8.671], [6.435, 10.212, 5.99], [4.238, 3.925, 7.197], [0.93, 5.15, 10.634], [4.31, 6.599, 7.078], [1.428, 6.43, 9.803], [3.308, 7.849, 6.788], [2.79, 3.822, 12.602], [1.176, 7.726, 8.872], [9.517, 1.05, 9.735], [7.058, 3.302, 5.677], [8.384, 8.936, 10.581], [4.864, 6.231, 15.354], [5.545, 3.432, 5.061], [0.199, 7.421, 7.574], [10.36, 2.62, 11.596], [8.371, 5.424, 18.138], [8.604, 0.707, 16.073], [4.115, 3.717, 22.418], [0.234, 3.72, 23.893], [2.956, 2.623, 15.322], [4.671, 9.089, 19.454], [5.531, 5.472, 21.936], [3.001, 5.467, 22.13], [2.675, 0.216, 23.941], [3.399, 3.745, 20.079], [6.779, 1.966, 23.519], [9.923, 6.918, 18.43], [8.252, 5.468, 22.131], [6.78, 8.966, 23.519], [2.05, 0.659, 15.476], [8.511, 0.999, 19.426], [6.74, 3.483, 20.152], [7.924, 7.216, 23.943], [5.484, 3.72, 23.891], [5.528, 1.97, 21.933], [10.478, 1.601, 15.762], [1.53, 8.965, 23.52], [9.383, 3.73, 20.255], [9.243, 3.127, 14.728], [1.53, 5.466, 23.521], [4.117, 7.218, 22.42], [8.566, 9.351, 14.219], [9.808, 6.211, 16.233], [1.53, 1.966, 23.519], [0.234, 0.22, 23.892], [7.939, 2.424, 11.802], [9.367, 3.717, 22.419], [9.366, 7.219, 22.419], [0.233, 7.222, 23.895], [0.279, 1.971, 21.935], [0.8, 5.592, 19.168], [1.174, 3.196, 15.593], [6.178, 6.052, 13.827], [2.596, 5.648, 19.762], [3.002, 8.966, 22.131], [9.784, 6.958, 13.365], [7.901, 5.04, 19.988], [7.925, 0.216, 23.941], [6.468, 10.068, 19.154], [8.727, 4.335, 16.43], [8.812, 8.431, 17.422], [2.675, 7.214, 23.943], [3.001, 1.969, 22.13], [4.862, 2.837, 15.9], [8.252, 8.968, 22.131], [1.609, 9.548, 17.317], [2.676, 3.716, 23.944], [3.536, 9.669, 13.361], [9.366, 0.218, 22.418], [4.377, 0.539, 20.331], [6.47, 1.532, 20.078], [2.872, 2.426, 17.536], [4.115, 0.218, 22.418], [5.483, 0.222, 23.891], [0.281, 5.472, 21.936], [8.252, 1.968, 22.129], [5.483, 7.22, 23.894], [8.0, 10.153, 17.709], [0.28, 8.97, 21.935], [3.271, 9.96, 18.347], [3.807, 7.289, 20.249], [6.78, 5.466, 23.52], [5.53, 8.97, 21.936], [1.492, 1.572, 19.706], [8.953, 6.921, 20.202], [7.926, 3.716, 23.943], [10.154, 2.139, 19.136], [5.633, 4.853, 17.888], [2.715, 8.578, 15.732], [1.769, 4.901, 11.98], [5.884, 3.939, 12.99], [0.937, 8.202, 18.464], [6.973, 9.721, 10.487], [7.482, 2.938, 17.279], [0.293, 8.941, 15.498], [1.168, 8.681, 12.75], [5.219, 7.556, 12.9], [7.487, 7.154, 14.87], [3.093, 5.956, 17.845], [4.749, 6.338, 17.165], [7.181, 4.535, 15.084], [0.232, 0.542, 17.602], [6.931, 1.777, 14.275], [3.219, 1.974, 19.23], [7.184, 10.412, 14.724], [0.136, 0.888, 13.778], [1.952, 9.495, 14.35], [6.032, 9.989, 13.255], [7.718, 3.256, 13.581], [5.38, 7.853, 17.998], [5.797, 3.175, 17.271], [5.262, 2.053, 18.55], [5.451, 3.907, 11.282], [9.304, 7.682, 15.045]]}, "structure_after_r2SCAN": {"cell_angstrom": [10.5, 10.5, 29.0], "elements": "O Si Si O O Si Si O O Si O O Si O O O O O Si O O O O O O O O O Si O O Si O O O Si Si O O O Si O O O Si O O Si O O Si Si Si O Si O O O O Si O O Si Si Si O Si Si O O O O O O Hf O Hf Hf O O O O Hf Hf O Hf O O O O O O Hf Hf O O Hf Hf O O Hf O O Hf Hf O O O O Hf Hf O O Hf O O Hf O O O O O Hf O O Hf O Hf O Hf O O O O Hf O O O Hf O O O O Hf O O O O O O O O O O O O Nb O O O Nb Nb O Nb O Nb O Ge O Ge Nb", "tags": "011101000001011010001111010101010000000011110111101000111001010111011001112211222121221112221211221122122221111211211122121212111222221211221121111111111111111111111111111", "positions_angstrom": [[0.079, 10.281, 7.408], [8.946, 2.3, 10.6], [8.837, 6.19, 11.904], [3.25, 4.148, 13.946], [1.404, 2.57, 7.204], [6.984, 3.68, 8.755], [5.028, 10.358, 6.772], [2.867, 2.865, 5.094], [10.083, 4.404, 7.428], [9.795, 4.608, 5.816], [2.537, 8.238, 8.176], [1.005, 3.859, 9.601], [1.362, 2.436, 5.583], [9.789, 5.43, 10.865], [4.424, 9.414, 10.895], [9.0, 10.304, 5.249], [8.071, 7.342, 11.011], [5.268, 10.115, 8.351], [1.043, 3.939, 8.004], [8.203, 4.44, 5.465], [8.836, 9.096, 8.984], [5.837, 3.057, 9.76], [9.641, 2.84, 17.282], [0.796, 8.871, 9.934], [4.459, 1.349, 6.469], [1.144, 0.413, 11.468], [0.972, 0.906, 5.192], [5.715, 5.597, 11.146], [0.024, 10.211, 5.771], [5.709, 7.707, 9.325], [4.045, 9.175, 6.239], [4.717, 9.086, 12.487], [6.815, 3.069, 7.248], [0.403, 8.743, 5.249], [2.076, 5.134, 7.609], [9.358, 0.05, 8.46], [3.682, 5.298, 7.831], [0.218, 3.483, 5.056], [10.279, 6.094, 5.366], [7.656, 1.917, 5.129], [5.651, 6.147, 9.612], [6.25, 9.674, 16.137], [7.819, 5.148, 12.561], [3.549, 3.443, 11.273], [0.621, 7.326, 5.989], [4.161, 5.5, 9.336], [1.901, 2.369, 12.981], [5.528, 9.282, 9.721], [9.385, 9.489, 11.537], [2.228, 7.192, 5.779], [0.509, 9.425, 11.424], [4.264, 2.882, 5.94], [7.805, 0.562, 5.994], [8.265, 0.832, 7.539], [0.581, 1.572, 12.44], [8.402, 3.328, 9.462], [6.74, 5.305, 8.73], [6.435, 10.212, 5.99], [4.238, 3.925, 7.197], [0.839, 5.158, 10.582], [4.31, 6.599, 7.078], [1.414, 6.443, 9.81], [3.308, 7.849, 6.788], [2.595, 3.801, 12.545], [1.171, 7.73, 8.866], [9.495, 1.024, 9.741], [7.058, 3.302, 5.677], [8.299, 8.882, 10.516], [4.739, 6.233, 15.142], [5.545, 3.432, 5.061], [0.199, 7.421, 7.574], [10.225, 2.641, 11.565], [8.1, 5.251, 17.938], [8.313, 0.628, 15.989], [3.482, 3.516, 22.132], [-0.4, 3.519, 23.607], [2.682, 2.697, 15.302], [4.24, 8.86, 19.209], [4.897, 5.271, 21.649], [2.368, 5.266, 21.844], [2.042, 0.014, 23.655], [2.985, 3.506, 19.831], [6.146, 1.765, 23.233], [9.546, 6.711, 18.307], [7.619, 5.266, 21.845], [6.146, 8.764, 23.233], [1.823, 0.645, 15.315], [8.11, 0.8, 19.288], [6.314, 3.21, 19.946], [7.291, 7.014, 23.656], [4.851, 3.519, 23.604], [4.895, 1.769, 21.647], [10.228, 1.484, 15.694], [0.897, 8.763, 23.234], [8.807, 3.596, 20.009], [8.98, 2.958, 14.623], [0.896, 5.265, 23.235], [3.483, 7.016, 22.134], [8.45, 9.285, 14.13], [9.517, 6.099, 16.054], [0.896, 1.765, 23.233], [-0.399, 0.018, 23.606], [7.803, 2.22, 11.766], [8.734, 3.516, 22.133], [8.733, 7.017, 22.133], [-0.4, 7.02, 23.609], [-0.354, 1.77, 21.649], [0.391, 5.291, 18.949], [0.905, 3.178, 15.471], [5.986, 5.987, 13.584], [2.212, 5.413, 19.43], [2.369, 8.765, 21.845], [9.682, 6.841, 13.151], [7.238, 4.935, 19.673], [7.292, 0.014, 23.655], [6.056, 9.843, 18.943], [8.467, 4.215, 16.257], [8.581, 8.314, 17.344], [2.041, 7.012, 23.657], [2.368, 1.767, 21.844], [4.288, 3.733, 16.282], [7.618, 8.766, 21.844], [1.18, 9.277, 17.206], [2.042, 3.515, 23.658], [3.447, 9.684, 13.313], [8.732, 0.016, 22.131], [3.932, 0.294, 20.094], [6.03, 1.282, 19.929], [2.525, 2.142, 17.331], [3.482, 0.016, 22.132], [4.85, 0.02, 23.605], [-0.353, 5.27, 21.65], [7.618, 1.767, 21.843], [4.85, 7.019, 23.608], [7.691, 9.987, 17.587], [-0.353, 8.769, 21.649], [2.83, 9.859, 18.184], [3.32, 7.095, 19.983], [6.147, 5.265, 23.234], [4.897, 8.769, 21.65], [1.052, 1.455, 19.51], [8.405, 6.749, 19.967], [7.292, 3.515, 23.657], [9.692, 2.047, 19.071], [5.527, 4.956, 18.226], [2.556, 8.522, 15.674], [1.57, 4.909, 11.989], [5.668, 3.813, 12.855], [0.685, 7.88, 18.374], [6.91, 9.703, 10.463], [7.079, 2.91, 17.074], [0.139, 8.78, 15.357], [1.103, 8.623, 12.688], [5.016, 7.532, 12.732], [7.348, 7.077, 14.536], [2.73, 5.679, 17.519], [4.439, 6.02, 16.924], [6.979, 4.485, 14.886], [-0.122, 0.31, 17.455], [6.572, 1.706, 14.256], [2.794, 1.666, 19.02], [7.02, 10.319, 14.609], [-0.137, 0.875, 13.69], [1.868, 9.459, 14.297], [5.954, 9.93, 13.081], [7.454, 3.111, 13.492], [4.834, 7.625, 17.725], [5.462, 3.272, 17.468], [4.887, 1.858, 18.354], [5.21, 3.864, 11.17], [9.152, 7.556, 14.808]]}, "run_times": ["melt and quench of 2 cells with the learned potential PET-MAD, 64 runs (171 atoms): 3,231 to 6,951 s each on 4 vCPUs (AMD EPYC).", "r²SCAN relaxation, 127 runs (171 atoms): 97 to 907 s each on 16 vCPUs (AMD EPYC, Intel Xeon).", "HSE06 single point, 4 runs (171 atoms): 388 to 1,281 s each on 16 vCPUs (AMD EPYC, Intel Xeon)."]}